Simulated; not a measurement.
{"material": "amorphous SiO₂/largely crystalline HfO₂ with an oxide layer of 75% Sc and 25% Ba", "family": "dipole layers between amorphous silica and largely crystalline hafnia", "design": {"dopant": "Ba", "codopant": "Sc", "share": 75}, "added_cations_1e14_per_cm2": {"Ba": 1.81, "Sc": 5.44}, "method": "Learned potentials made this structure. NEP89 quenched the two films, and PET-MAD relaxed them, and then, with every mass set to 25 u, melted the middle of the stack at 5000 K, held it at 3200 K for 4.5 ps, cooled it to 1400 K in 9 ps and then to 100 K, and relaxed it. r²SCAN at 500 eV (PAW, Γ point, dipole correction) then relaxed it for up to 12 steps, towards 0.12 eV/Å. Atoms tagged 0 stayed where the potentials put them, and those tagged 2 moved as one body. The undoped stacks' and crystalline oxides' values were calculated beforehand in the DFT code, with the same PAW files. A threshold shift is the vacuum step of a blank, which is the same stack with a layer of HfO₂, less this stack's.", "check_against_measurements": "This method missed its check: for six elements, differences between mean shifts were 0.32 V off, where 0.25 was allowed and predicting no change gives 0.44. That supports a large change's direction, and not its size. The other quantities are unchecked. No measured shift was compared for Ba. Measured with Sc alone, in other stacks: −0.05 V for a whole film of its oxide, with fixed charge taken out (Adachi et al., ECS Transactions 11(4), 157, 2007).", "limits": "There is no silicon channel, gate metal or fixed charge, and the layer was put at the interface by hand. The potentials have no explicit long-range electrostatics. PET-MAD's energies favour large dipoles more than r²SCAN's do, so it probably exaggerates differences between layers. The slab's free faces can set its gap. The melt's height is fixed by an assumed volume for each oxide, which the added thickness mostly repeats.", "note": "This is one small glass. Its step scatters from glass to glass by 0.6 to 1.2 V, depending on the layer, so only the mean of many is a prediction. A state's shares are as the DFT code divides it among the atoms, and another division would give other shares.", "zero_of_the_shifts": "The blank only adds HfO₂ to HfO₂, which should shift nothing, yet its vacuum step lies 0.26 ± 0.05 V from that of the stack with no layer, for an unknown cause. So the zero of these shifts is unsure by about that much, and those from the blank were mostly more negative than the measured ones.", "threshold_shift_of_all_cells_V": {"mean": -0.555, "standard_error": 0.081, "cells": 128, "mean_from_the_stack_with_no_layer": -0.291}, "r2SCAN": {"vacuum_step_hafnia_less_silica_eV": -0.273, "slab_gap_eV": 3.548, "highest_filled_state_shares": {"O": 0.95, "Si": 0.0, "Hf": 0.05, "Ba": 0.0, "Sc": 0.0}, "lowest_empty_state_shares": {"O": 0.26, "Si": 0.04, "Hf": 0.0, "Ba": 0.01, "Sc": 0.68}, "threshold_shift_V": -0.872, "largest_force_left_eV_per_angstrom": 0.081, "dopants": {"Ba": {"effective_coordination_number": 5.8, "oxygen_bond_angstrom": 2.773, "share_of_its_oxygens_on_Si": 0.38, "share_of_its_oxygens_on_Hf": 0.69}, "Sc": {"effective_coordination_number": 4.5, "oxygen_bond_angstrom": 2.044, "share_of_its_oxygens_on_Si": 0.6, "share_of_its_oxygens_on_Hf": 0.52}}, "Si_O_Si_bridges": 41, "oxygens_on_one_Si": 15, "O_O_bonds": 0}, "structure_from_the_learned_potentials": {"cell_angstrom": [10.5, 10.5, 29.0], "elements": "O O O O O O O O O Si O O Si Si O Si Si Si O O O O O O O Si O O O O O Si O O O O O O O O O O Si Si Si O Si O O O Si O O O Si Si O O Si Si Si O Si O Si Si O O Si O Si Si O Hf O O Hf Hf Hf O O Hf Hf O O O O Hf O O O O Hf Hf Hf Hf Hf O O O O Hf Hf O O O Hf O Hf O O O Hf Hf O O Hf O O Hf O Hf O O O Hf Hf O O O O O O Hf O O O O O O O O O O Ba O O Sc O O Sc O O Sc Sc O O O Sc Ba Sc O O", "tags": "0110111011010100010100100010011100100001110011011111110100010000010011112111221212211112112211111122211222221222112122222212122111112212221211111111111111111111111", "positions_angstrom": [[2.528, 2.356, 7.875], [6.943, 6.486, 16.78], [8.349, 1.53, 9.173], [9.384, 2.866, 5.602], [7.262, 9.123, 12.536], [8.466, 6.368, 12.177], [9.623, 9.725, 13.669], [5.701, 1.542, 8.261], [2.646, 5.674, 10.506], [1.865, 7.072, 10.105], [9.777, 0.232, 5.872], [1.844, 4.363, 12.776], [1.121, 2.605, 8.649], [9.691, 0.467, 12.6], [4.651, 5.591, 5.333], [5.046, 5.304, 8.487], [5.757, 1.38, 6.648], [9.626, 0.491, 9.404], [10.267, 6.33, 7.688], [8.465, 1.364, 13.125], [6.161, 8.542, 7.99], [0.676, 4.146, 8.493], [6.256, 6.936, 14.45], [8.3, 8.687, 6.321], [2.06, 7.514, 8.473], [2.782, 2.344, 6.257], [4.494, 8.311, 12.589], [6.246, 7.569, 5.547], [6.214, 5.723, 7.455], [9.364, 10.488, 11.015], [0.388, 6.774, 10.686], [9.272, 6.677, 10.817], [2.756, 3.814, 5.569], [6.211, 10.37, 6.173], [6.284, 2.271, 10.814], [10.495, 1.789, 7.808], [9.468, 9.701, 8.327], [2.093, 6.323, 6.164], [4.251, 1.66, 6.035], [2.334, 8.304, 11.02], [0.664, 1.139, 9.758], [4.411, 9.211, 9.924], [6.706, 8.83, 6.493], [8.045, 3.649, 6.189], [1.823, 5.066, 14.319], [6.207, 4.772, 12.102], [3.29, 5.213, 6.151], [8.866, 7.196, 15.009], [0.602, 1.24, 12.735], [4.654, 6.709, 9.202], [3.703, 9.101, 11.404], [5.547, 4.254, 9.541], [6.401, 1.316, 14.897], [6.458, 7.816, 10.562], [1.117, 7.121, 7.202], [5.549, 3.727, 11.07], [1.428, 1.684, 5.608], [7.371, 4.934, 5.361], [9.78, 4.975, 8.454], [2.549, 4.28, 11.309], [6.162, 5.963, 5.85], [6.855, 2.518, 6.212], [9.676, 9.382, 6.756], [8.59, 4.231, 7.629], [10.389, 1.69, 6.176], [5.413, 8.11, 9.335], [3.717, 4.89, 7.682], [0.492, 8.458, 6.511], [7.404, 7.464, 15.568], [9.011, 5.401, 9.81], [6.754, 1.318, 9.562], [7.573, 9.073, 10.949], [3.584, 9.104, 23.667], [5.283, 1.527, 19.593], [7.057, 5.782, 19.668], [6.88, 0.247, 19.928], [1.835, 2.703, 23.237], [1.836, 7.952, 23.235], [0.108, 4.161, 17.196], [7.087, 6.663, 23.604], [8.743, 3.546, 16.597], [3.584, 5.288, 22.136], [5.335, 7.951, 23.236], [6.148, 4.071, 15.877], [3.861, 10.39, 15.792], [6.224, 2.887, 18.267], [8.501, 8.464, 18.743], [0.089, 0.038, 22.136], [4.016, 7.826, 16.227], [1.693, 5.364, 17.882], [0.083, 3.853, 23.66], [5.334, 9.418, 21.847], [1.932, 1.287, 19.462], [3.896, 9.354, 17.634], [5.112, 6.727, 19.391], [10.354, 9.593, 18.283], [7.272, 4.6, 17.566], [0.31, 7.89, 19.332], [0.086, 6.664, 23.603], [3.586, 1.413, 23.609], [1.836, 4.167, 21.845], [7.223, 9.86, 18.125], [0.166, 8.197, 14.669], [8.837, 9.422, 21.843], [1.837, 1.441, 21.655], [8.838, 6.693, 21.649], [8.835, 2.701, 23.23], [0.086, 9.105, 23.661], [5.431, 2.164, 16.391], [7.082, 3.852, 23.656], [5.332, 1.439, 21.649], [7.086, 1.412, 23.6], [9.042, 6.696, 19.549], [1.798, 6.57, 19.529], [5.335, 6.69, 21.652], [0.273, 8.879, 16.471], [5.333, 2.702, 23.23], [8.834, 4.17, 21.842], [8.841, 1.442, 21.647], [0.085, 5.287, 22.135], [1.838, 6.689, 21.652], [7.085, 0.036, 22.134], [0.273, 0.242, 19.96], [3.585, 3.854, 23.663], [1.981, 10.377, 17.96], [7.084, 5.287, 22.135], [3.585, 0.036, 22.141], [3.343, 5.278, 14.828], [3.611, 2.808, 16.595], [7.168, 9.064, 15.902], [3.279, 7.835, 18.972], [3.699, 0.184, 19.938], [1.838, 9.416, 21.843], [8.836, 7.954, 23.232], [1.089, 2.682, 18.122], [3.585, 6.662, 23.607], [0.086, 1.412, 23.607], [5.333, 4.168, 21.841], [5.65, 8.465, 18.501], [7.086, 9.103, 23.66], [8.89, 0.273, 17.602], [5.38, 0.489, 17.765], [0.102, 5.46, 20.106], [3.54, 5.461, 20.029], [8.069, 3.764, 14.004], [8.816, 8.18, 10.374], [3.355, 0.11, 11.84], [3.692, 8.872, 14.517], [4.869, 5.412, 17.854], [3.552, 2.675, 19.516], [4.883, 5.952, 15.851], [6.86, 10.276, 10.101], [3.991, 3.531, 11.546], [3.273, 4.067, 18.153], [7.491, 10.357, 14.206], [0.916, 4.071, 15.32], [1.029, 6.457, 14.234], [1.835, 3.117, 10.371], [6.487, 6.839, 12.454], [1.634, 1.101, 15.564], [1.942, 1.306, 11.36], [9.179, 5.485, 17.981], [1.85, 9.212, 14.2]]}, "structure_after_r2SCAN": {"cell_angstrom": [10.5, 10.5, 29.0], "elements": "O O O O O O O O O Si O O Si Si O Si Si Si O O O O O O O Si O O O O O Si O O O O O O O O O O Si Si Si O Si O O O Si O O O Si Si O O Si Si Si O Si O Si Si O O Si O Si Si O Hf O O Hf Hf Hf O O Hf Hf O O O O Hf O O O O Hf Hf Hf Hf Hf O O O O Hf Hf O O O Hf O Hf O O O Hf Hf O O Hf O O Hf O Hf O O O Hf Hf O O O O O O Hf O O O O O O O O O O Ba O O Sc O O Sc O O Sc Sc O O O Sc Ba Sc O O", "tags": "0110111011010100010100100010011100100001110011011111110100010000010011112111221212211112112211111122211222221222112122222212122111112212221211111111111111111111111", "positions_angstrom": [[2.528, 2.356, 7.875], [7.026, 6.209, 16.546], [8.376, 1.532, 9.147], [9.384, 2.866, 5.602], [7.32, 9.055, 12.448], [8.484, 6.307, 12.125], [9.763, 9.506, 13.5], [5.701, 1.542, 8.261], [2.683, 5.611, 10.47], [1.893, 7.016, 10.087], [9.777, 0.232, 5.872], [1.834, 4.077, 12.615], [1.121, 2.605, 8.649], [9.819, 0.311, 12.532], [4.651, 5.591, 5.333], [5.046, 5.304, 8.487], [5.757, 1.38, 6.648], [9.65, 0.485, 9.38], [10.267, 6.33, 7.688], [8.681, 1.243, 13.164], [6.161, 8.542, 7.99], [0.676, 4.146, 8.493], [6.267, 6.751, 14.267], [8.3, 8.687, 6.321], [2.06, 7.514, 8.473], [2.782, 2.344, 6.257], [4.582, 8.102, 12.405], [6.246, 7.569, 5.547], [6.214, 5.723, 7.455], [9.344, 10.425, 10.956], [0.43, 6.678, 10.671], [9.311, 6.629, 10.795], [2.756, 3.814, 5.569], [6.211, 10.37, 6.173], [6.331, 2.214, 10.785], [10.495, 1.789, 7.808], [9.468, 9.701, 8.327], [2.093, 6.323, 6.164], [4.251, 1.66, 6.035], [2.353, 8.26, 10.979], [0.684, 1.084, 9.74], [4.426, 9.193, 9.879], [6.706, 8.83, 6.493], [8.045, 3.649, 6.189], [1.86, 4.764, 14.153], [6.204, 4.707, 12.006], [3.29, 5.213, 6.151], [8.909, 6.966, 14.774], [0.762, 1.02, 12.593], [4.673, 6.688, 9.236], [3.742, 9.017, 11.36], [5.564, 4.196, 9.47], [6.371, 1.026, 14.583], [6.557, 7.789, 10.463], [1.117, 7.121, 7.202], [5.568, 3.649, 10.992], [1.428, 1.684, 5.608], [7.371, 4.934, 5.361], [9.78, 4.975, 8.454], [2.576, 4.174, 11.186], [6.162, 5.963, 5.85], [6.855, 2.518, 6.212], [9.676, 9.382, 6.756], [8.59, 4.231, 7.629], [10.389, 1.69, 6.176], [5.441, 8.093, 9.327], [3.717, 4.89, 7.682], [0.492, 8.458, 6.511], [7.458, 7.216, 15.358], [9.016, 5.35, 9.811], [6.789, 1.279, 9.527], [7.67, 9.051, 10.875], [3.723, 8.733, 23.32], [5.432, 1.213, 19.268], [7.189, 5.427, 19.346], [7.033, -0.058, 19.614], [1.974, 2.332, 22.89], [1.975, 7.581, 22.887], [0.2, 3.837, 16.993], [7.226, 6.292, 23.256], [8.85, 3.21, 16.356], [3.724, 4.917, 21.789], [5.475, 7.58, 22.888], [6.29, 3.809, 15.578], [3.934, 10.03, 15.595], [6.349, 2.605, 17.989], [8.628, 8.149, 18.449], [0.228, -0.333, 21.789], [4.112, 7.477, 16.059], [1.829, 5.048, 17.54], [0.222, 3.483, 23.313], [5.473, 9.047, 21.5], [2.06, 0.946, 19.153], [4.012, 9.065, 17.441], [5.236, 6.396, 19.082], [10.462, 9.256, 17.993], [7.384, 4.305, 17.299], [0.432, 7.551, 19.045], [0.225, 6.293, 23.256], [3.726, 1.043, 23.262], [1.975, 3.796, 21.498], [7.347, 9.54, 17.836], [0.263, 7.9, 14.428], [8.977, 9.051, 21.496], [1.977, 1.07, 21.308], [8.978, 6.322, 21.302], [8.974, 2.33, 22.882], [0.225, 8.734, 23.314], [5.558, 1.919, 16.104], [7.222, 3.481, 23.309], [5.471, 1.068, 21.302], [7.226, 1.041, 23.253], [9.176, 6.377, 19.227], [1.92, 6.232, 19.195], [5.474, 6.319, 21.304], [0.435, 8.458, 16.238], [5.473, 2.331, 22.883], [8.974, 3.8, 21.495], [8.98, 1.071, 21.3], [0.224, 4.916, 21.788], [1.977, 6.318, 21.304], [7.225, -0.335, 21.787], [0.39, -0.093, 19.642], [3.725, 3.484, 23.315], [2.073, 10.05, 17.667], [7.224, 4.916, 21.787], [3.725, -0.334, 21.793], [3.39, 4.994, 14.587], [3.732, 2.509, 16.278], [7.215, 8.804, 15.699], [3.415, 7.498, 18.721], [3.858, -0.184, 19.556], [1.977, 9.045, 21.496], [8.976, 7.583, 22.884], [1.231, 2.364, 17.872], [3.724, 6.292, 23.259], [0.225, 1.042, 23.259], [5.472, 3.798, 21.493], [5.783, 8.158, 18.259], [7.225, 8.732, 23.313], [9.018, -0.074, 17.23], [5.54, 0.204, 17.445], [0.229, 5.078, 19.738], [3.654, 5.098, 19.688], [8.295, 3.748, 13.768], [8.902, 8.125, 10.316], [3.453, 0.015, 11.863], [3.807, 8.518, 14.374], [4.999, 5.062, 17.565], [3.685, 2.317, 19.206], [4.967, 5.64, 15.608], [6.904, 10.232, 10.027], [4.004, 3.395, 11.41], [3.382, 3.737, 17.877], [7.64, 10.18, 14.123], [0.976, 3.737, 15.113], [1.02, 6.115, 14.02], [1.855, 3.045, 10.238], [6.477, 6.756, 12.3], [1.783, 0.808, 15.293], [2.096, 1.236, 11.26], [9.292, 5.226, 17.628], [1.971, 8.844, 13.947]]}, "run_times": ["melt and quench of 2 cells with the learned potential PET-MAD, 64 runs (163 atoms): 2,089 to 5,390 s each on 4 vCPUs (AMD EPYC, Intel Xeon).", "r²SCAN relaxation, 128 runs (163 atoms): 116 to 1,160 s each on 16 vCPUs (AMD EPYC, Intel Xeon).", "HSE06 single point, 4 runs (163 atoms): 442 to 1,558 s each on 16 vCPUs (AMD EPYC, Intel Xeon)."]}